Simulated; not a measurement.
{"formula": "Hf4CO", "space_group": "P2_1/c", "property": "orbital make-up of the electronic states", "method": {"name": "r²SCAN, with Löwdin's projections of the states", "program": "our DFT code", "known_error": "In our tests on 61 crystals, our DFT code and VASP agreed within 0.05 eV on a centre and 1 point on a share nine times in ten, but another choice of orbitals often changes a share by 10 to 60% of itself, and typically moves a centre by 0.1 eV, or by 0.3 for an early metal's d and 0.7 for a metal's p."}, "notes": ["Our DFT code projects the states on free atoms' orbitals, made orthogonal by Löwdin's method, and our own script averages over energy, so counts and shares are approximate.", "A shell's centre is the mean energy of the middle 80% of its filled states, over all its element's atoms, and its marks are the means around their 10% and 90% points. Its count includes its share of the bonds, so a formally empty shell has one too.", "What a shell has below the lowest energy that is counted, as in the 2s bands of N, O and F, is left out, so its count can be short.", "Energies are from the Fermi level, and states are counted down to −12 eV. A shell may have gaps between its marks, so its centre is a mean and needn't be a level. Weight in a distant band can pull a mark far out, and the centre too.", "Densities of states are of both spins, and are converged to about 5%, except beside narrow peaks and in dips. Those at the Fermi level are averaged over about 0.1 eV, so beside a steep edge they take in its tail.", "The rest of the states lies in shells that aren't named, such as most elements' outer s, or in no orbital, as between the atoms. Most metals' empty p shells aren't projected on, so their neighbours' counts and shares take in part of that weight.", "These states are calculated without spin–orbit coupling, which would split Hf 5d."], "structure": {"cell": {"a": 6.439, "b": 5.23, "c": 6.412, "beta": 119.2}, "sites": [["Hf", "4e", 0.1645, 0.2395, 0.3381], ["Hf", "4e", 0.3346, 0.7325, 0.6608], ["C", "2a", 0, 0, 0], ["O", "2d", 0.5, 0, 0.5]], "relaxed_in": "r²SCAN", "starting_structure": "a calculated one from the Alexandria database"}, "values": {"filled_shells": {"Hf 5d": {"electrons_per_atom": 2.8, "centre_eV": -2.21, "lower_mark_eV": -6.9, "upper_mark_eV": -0.5}, "C 2p": {"electrons_per_atom": 3.3, "centre_eV": -3.71, "lower_mark_eV": -4.9, "upper_mark_eV": -1.8}, "O 2p": {"electrons_per_atom": 4.8, "centre_eV": -7.41, "lower_mark_eV": -7.9, "upper_mark_eV": -5.6}}, "states_at_the_fermi_level_per_eV_per_atom": 0.31, "mean_states_per_eV_per_atom_in_ranges_from_the_fermi_level": {"−1.5 to 0 eV": 0.69, "−0.3 to 0 eV": 0.42, "0 to 0.3 eV": 0.32, "0 to 1.5 eV": 0.42}, "shares_at_the_fermi_level_percent": {"Hf 5d": 85, "C 2p": 6, "O 2p": 2, "the rest": 8}, "states_at_the_fermi_level_per_eV_per_atom_of_its_element": {"Hf 5d": 0.39, "C 2p": 0.1, "O 2p": 0.041}}, "ground_state": {"method": "r²SCAN", "program": "our DFT code", "energy_above_hull_meV_per_atom": 62, "magnetic_order": "none"}, "notes_on_the_results": {"notes": ["Within 1.5 eV of the Fermi level the density of states, per eV and atom and averaged over about 0.1 eV, is highest (0.86) at −0.75 eV. It stays above half of that from −2.12 to −0.12 eV, which reaches beyond those 1.5 eV. Within 1.5 eV of the Fermi level it is lowest (0.29) at +0.05 eV."]}, "run_times": {"this_property": ["Our DFT code, r²SCAN single point with density of states (12 atoms, 7×7×7 k-mesh, 1,872-point k-mesh for the density of states): 75 s on 16 vCPUs (AMD EPYC)."]}}